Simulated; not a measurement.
{"formula": "Sr2ZnS3", "space_group": "Pnma", "property": "point defect", "of": {"defect": "interstitial S"}, "method": {"name": "HSE06 supercell at one k-point, with the atoms held where r²SCAN left them after a search in PBEsol, and corrected for its size", "program": "VASP 6.6.1, with our DFT code for the band gap and the permittivities, and pydefect 0.10.1 for the correction"}, "notes": ["Charges from +2 to −2 were calculated, in a supercell of 96 atoms whose images lie 11.8 Å apart. There, at one mean-value k-point, away from Γ, VASP relaxed 16 defect structures with PBEsol, and then, with r²SCAN, the best at each charge that the defect held. A relaxation stops, often at its first step in the second functional, once it is predicted to gain under 4 meV more in the first or 8 meV in the second, and that gain is counted. One that runs out of steps may have up to 50 meV left. The size correction (after Kumagai and Oba) uses a static permittivity of 11.5 to 12.2 by axis.", "Only its likeliest places were calculated, so a lower one may have been missed. Only the nearest neighbours are listed, so longer bonds may be left out.", "The remaining notes are on the crystal's structure and ground state.", "The gap in r²SCAN is typically 20 to 30% too narrow, by our tests."], "caution": "Some of these results are doubtful; see the notes after them.", "structure": {"cell": {"a": 8.481, "b": 4.072, "c": 16.438}, "sites": [["Sr", "4c", 0.0804, 0.25, 0.2149], ["Sr", "4c", 0.2424, 0.25, 0.9579], ["Zn", "4c", 0.128, 0.25, 0.6338], ["S", "4c", 0.0061, 0.25, 0.4006], ["S", "4c", 0.1812, 0.25, 0.7737], ["S", "4c", 0.3737, 0.25, 0.5719]], "relaxed_in": "r²SCAN", "starting_structure": "a calculated one from the Materials Project"}, "values": {"host_band_gap_eV": 3.38, "stable_charges": [2, 0, -2], "further_charges_may_be_stable": true, "transition_levels": [{"charges": "+2/0", "above_valence_band_eV": 0.32, "below_conduction_band_eV": 3.06}, {"charges": "0/-2", "above_valence_band_eV": 2.88, "below_conduction_band_eV": 0.5}]}, "ground_state": {"method": "r²SCAN", "program": "our DFT code", "energy_above_hull_meV_per_atom": 36, "magnetic_order": "none"}, "notes_on_the_results": {"notes": ["VASP then ran HSE06 on five of the defect's structures and on the perfect cell, with the atoms held. Those are the states that were stable in r²SCAN or might become so, and the hybrid hasn't tested any other charge. The valence-band top is the perfect cell's highest level, moved by r²SCAN's step from its k-point to the true top, and the gap of 3.4 eV is HSE06's by our DFT code.", "As the Fermi level rises through the gap, the defect's charge goes from +2 to 0, then −2. (+2/0) lies 0.32 eV above the valence-band top and 3.06 eV below the conduction-band bottom. It takes more than one electron at once, but there the charge +1 lies 0.01 eV higher, so near that a negative U isn't shown. (0/−2) lies 2.88 eV above the valence-band top and 0.50 eV below the conduction-band bottom. It takes more than one electron at once (negative U), and there the charge −1 lies 0.54 eV higher.", "Counting from the valence-band top, the study from r²SCAN's energies, in the same gap, has (+2/+1) at 0.32 eV; (+1/0) at 0.52 eV; (0/−2) at 2.89 eV.", "At a charge of −2, it has 4 Sr at 2.65 to 2.83 Å and 3 S at 3.06 to 3.16 Å. At a charge of 0, it has 1 S at 2.05 Å and 1 Zn at 2.31 Å, and one S atom has moved 1.1 Å away from it. At a charge of +2, it has 3 S at 2.20 to 2.43 Å.", "HSE06 often makes so wide a gap too narrow, by a few tenths of an eV or, in the widest, by over 2 eV, so levels may lie further from one edge or both than is given, and one just inside the true gap may be missed."], "on_the_method": {"known_error": "This sort of defect wasn't checked systematically, but donors' levels deeper than 0.1 eV were 0.3 eV from measured ones on average, and anion vacancies' 0.5 eV."}}, "run_times": {"this_property": ["Our DFT code, r²SCAN single point (24 atoms, 16 k-points): 11 s on 4 vCPUs (AMD EPYC 9R45).", "Our DFT code, HSE06 single point (24 atoms, 24 k-points): 1.8 min on 32 vCPUs (AMD EPYC).", "Our DFT code, r²SCAN single point with band energies (24 atoms, 32 k-points, bands at 4 k-points): 33 s on 4 vCPUs (AMD EPYC).", "Our DFT code, r²SCAN DFPT Γ-point phonons, permittivity and Born charges with their ground state (24 atoms, 30 k-points, further k-points of its own for the field's response): 2.3 min on 16 vCPUs (AMD EPYC).", "pydefect, finite-size charge corrections, 19 runs: 2 to 4 s each on 4 vCPUs, summing to 44 s.", "Its runs, timed or not, include those on the perfect crystal, and the semilocal search for the defect's structures."]}}